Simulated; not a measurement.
{"material": "LaAlO₃/YAlO₃ on YAlO₃(001)", "family": "junctions of perovskite oxides", "design": {"substrate": "YAlO3", "face": "001", "first": "LaAlO3", "second": "YAlO3"}, "junction": "LaAlO₃/YAlO₃ on YAlO₃(001)", "structure": "perovskite", "substrate": "YAlO₃", "face": "(001)", "method": {"program": "dft", "version": "0.2.0 for most permittivities and relaxations of superlattices", "settings": "PAW at 520 eV. Each layer is relaxed in r²SCAN as a strained bulk crystal. Its band edges are those of a dielectric-dependent hybrid, which is PBE0 with its share of exact exchange set once to the inverse of the layer's electronic permittivity in r²SCAN. r²SCAN adds the shifts from a finer k-mesh and from spin–orbit coupling. The potentials at the atoms of an r²SCAN superlattice line up the two layers, whose middles are held while the interfaces relax, and the barriers are the mean of its two interfaces'."}, "check_against_measurements": {"summary": "The barrier for holes was compared with five measured junctions (Schafranek et al., 2011; Treske et al., 2015; Baniecki et al., 2017; Kim et al., 2019; Hoffmann et al., 2026), which are too few for a verdict. Two of the five are photoemission values that their authors think 0.3 and 0.4 eV too small, and two more junctions were left out since laboratories disagree. Its mean error was 0.58 eV in a value, more than the measured values' mean size of 0.34 eV, and 0.43 eV in a change between two junctions, which beats predicting no change (0.73 eV) only through one of the five. Two barriers calculated as 1.1 eV were measured as 0.16 and 0.30 eV, and one calculated as −0.54 eV as 0.15 eV. HSE06, which hadn't been chosen beforehand, did better on the same five, with 0.37 eV in a value and 0.16 eV in a change. The barrier for electrons did worse than predicting no change, with a mean error of 1.2 eV on six junctions, whose values were derived from valence offsets and gaps, or from tunnelling fits that their authors call underestimates (Kim et al., 2017 and 2019; Cho et al., 2021). Alloys and the gaps are unchecked.", "properties": {"barrier for holes": {"bar": "missed, with too few cases, an error in a change of 0.43 eV, against a bar of 0.35 and 0.73 for predicting no change, and an error in a value of 0.58 eV, against a bar of 0.17", "least_change_taken_as_resolved": "0.75 eV"}}, "failed": {"barrier for electrons": "an error in a change of 0.83 eV, against a bar of 0.13 and 0.27 for predicting no change"}}, "warnings": "An alloy is one small ordered cell, the interfaces are undoped, and the atoms don't vibrate. Whether a layer could be grown, or would relax its strain, separate or take another structure, is untested. Each bulk layer keeps a centre of inversion, so a ferroelectric is calculated unpolarised. The superlattice's free planes can polarise. In five junctions with a titanate, barring their moves in the plane changed the r²SCAN line-up by up to 0.05 eV. Relaxed in the DFT code's r²SCAN, eleven alloys' lattice constants lay from 0.1% below to 0.8% above the interpolated ones, so an alloy's strains can be out by that much. Two B cations in equal amounts are in rock-salt order, whose gap may be far from a random alloy's. The layers share an AO plane at one interface and a BO₂ plane at the other, and the barriers are the mean of the two. Those planes leave no charge even where the cations' valences differ, so any electron gas is left out.", "definitions": "The barrier for electrons is the second layer's conduction edge less the first's, and that for holes is the first's valence edge less the second's. Of the four methods, the last is the result, and the only one that the check against measurements speaks of. The substrate only sets the lattice in the plane. Strain is positive under tension, against a lattice that in an alloy is interpolated linearly between calculated ones.", "barriers_from_the_first_layer_into_the_second_eV": {"r²SCAN": {"electrons": 2.31, "holes": 0.169}, "HSE06": {"electrons": 2.502, "holes": 0.201}, "dielectric-dependent hybrid": {"electrons": 2.615, "holes": 0.402}, "that hybrid with spin–orbit coupling": {"electrons": 2.611, "holes": 0.398}}, "calculated_alignment": "straddling (type I)", "layers": [{"material": "LaAlO₃", "is_an_ordered_model_of_an_alloy": false, "strains_along_the_cell_vectors_in_the_plane_percent": [-2.29, -2.29], "principal_strains_in_the_plane_percent": [-2.29, -2.29], "strain_along_the_growth_percent": 2.1, "mean_bonds_A": {"Al–O": 1.888}, "mean_B_O_B_angles_degrees": {"in the plane": 167.3, "across the plane": 180.0}, "electronic_permittivity_r2scan": 4.4, "share_of_exact_exchange": 0.227, "orbitals_of_the_edges_r2scan": {"valence": {"O 2p": 0.949, "La 5p": 0.008, "La 5d": 0.035, "La 4f": 0.007}, "conduction": {"O 2s": 0.059, "O 2p": 0.008, "La 5d": 0.933}}, "gap_eV": {"r²SCAN": 3.633, "HSE06": 4.509, "dielectric-dependent hybrid": 5.052, "that hybrid with spin–orbit coupling": 5.054}, "structure_before_relaxing_A": {"symbols": ["O", "O", "O", "O", "O", "O", "O", "O", "O", "O", "O", "O", "Al", "Al", "Al", "Al", "La", "La", "La", "La"], "cell": [[5.24, 0.0, 0.0], [0.0, 5.24, 0.0], [0.0, 0.0, 7.690317]], "positions": [[1.179, 1.441, -0.192269], [3.799, 1.179, 0.192269], [1.441, 4.061, -0.192269], [4.061, 3.799, 0.192269], [0.261985, 0.0, 1.922579], [2.358015, 2.62, 1.922579], [1.441, 1.179, 4.037427], [4.061, 1.441, 3.65289], [1.179, 3.799, 4.037427], [3.799, 4.061, 3.65289], [-0.261985, 0.0, 5.767738], [2.881985, 2.62, 5.767738], [0.0, 0.0, 0.0], [2.62, 2.62, 0.0], [0.0, 0.0, 3.845158], [2.62, 2.62, 3.845158], [2.62, 0.0, 1.922579], [0.0, 2.62, 1.922579], [2.62, 0.0, 5.767738], [0.0, 2.62, 5.767738]]}, "structure_after_relaxing_A": {"symbols": ["O", "O", "O", "O", "O", "O", "O", "O", "O", "O", "O", "O", "Al", "Al", "Al", "Al", "La", "La", "La", "La"], "cell": [[5.24, 0.0, 0.0], [0.0, 5.24, 0.0], [0.0, -0.000206, 7.743642]], "positions": [[1.164134, 1.455669, 7.743279], [3.784134, 1.164125, 0.000363], [1.455866, 4.075669, 7.743279], [4.075866, 3.784125, 0.000363], [0.000496, -5.1e-05, 1.93591], [2.619504, 2.619949, 1.93591], [1.455866, 1.164022, 3.872184], [4.075866, 1.455772, 3.871458], [1.164134, 3.784022, 3.872184], [3.784134, 4.075772, 3.871458], [5.239504, -0.000154, 5.807731], [2.620496, 2.619846, 5.807731], [-0.0, 0.0, -0.0], [2.62, 2.62, -0.0], [-0.0, -0.000103, 3.871821], [2.62, 2.619897, 3.871821], [2.620014, -5.1e-05, 1.93591], [-1.4e-05, 2.619949, 1.93591], [2.619986, -0.000154, 5.807731], [1.4e-05, 2.619846, 5.807731]]}}, {"material": "YAlO₃", "is_an_ordered_model_of_an_alloy": false, "strains_along_the_cell_vectors_in_the_plane_percent": [0.0, 0.0], "principal_strains_in_the_plane_percent": [0.0, 0.0], "strain_along_the_growth_percent": -0.31, "mean_bonds_A": {"Al–O": 1.904}, "mean_B_O_B_angles_degrees": {"in the plane": 152.9, "across the plane": 152.5}, "electronic_permittivity_r2scan": 3.86, "share_of_exact_exchange": 0.259, "orbitals_of_the_edges_r2scan": {"valence": {"O 2p": 0.979, "Y 4p": 0.007, "Y 4d": 0.013}, "conduction": {"O 2s": 0.045, "O 2p": 0.108, "Y 5s": 0.007, "Y 4d": 0.84}}, "gap_eV": {"r²SCAN": 6.112, "HSE06": 7.213, "dielectric-dependent hybrid": 8.069, "that hybrid with spin–orbit coupling": 8.063}, "structure_before_relaxing_A": {"symbols": ["O", "O", "O", "O", "O", "O", "O", "O", "O", "O", "O", "O", "Al", "Al", "Al", "Al", "Y", "Y", "Y", "Y"], "cell": [[5.24, 0.0, 0.0], [0.0, 5.24, 0.0], [0.0, 0.0, 7.411]], "positions": [[1.179, 1.441, -0.185262], [3.799, 1.179, 0.185262], [1.441, 4.061, -0.185262], [4.061, 3.799, 0.185262], [0.262018, 0.0, 1.85275], [2.357982, 2.62, 1.85275], [1.179, 1.441, 3.890762], [3.799, 1.179, 3.520238], [1.441, 4.061, 3.890762], [4.061, 3.799, 3.520238], [-0.262018, 0.0, 5.55825], [2.882018, 2.62, 5.55825], [0.0, 0.0, 0.0], [2.62, 2.62, 0.0], [0.0, 0.0, 3.7055], [2.62, 2.62, 3.7055], [2.62, 0.0, 1.85275], [0.0, 2.62, 1.85275], [2.62, 0.0, 5.55825], [0.0, 2.62, 5.55825]]}, "structure_after_relaxing_A": {"symbols": ["O", "O", "O", "O", "O", "O", "O", "O", "O", "O", "O", "O", "Al", "Al", "Al", "Al", "Y", "Y", "Y", "Y"], "cell": [[5.24, 0.0, 0.0], [0.0, 5.24, 0.0], [0.0, 0.0, 7.388131]], "positions": [[1.095515, 1.525683, 7.062233], [3.715515, 1.094317, 0.325898], [1.524485, 4.145683, 7.062233], [4.144485, 3.714317, 0.325898], [0.439648, 0.104126, 1.847033], [2.180352, 2.724126, 1.847033], [1.095515, 1.525683, 4.019964], [3.715515, 1.094317, 3.368167], [1.524485, 4.145683, 4.019964], [4.144485, 3.714317, 3.368167], [4.800352, -0.104126, 5.541098], [3.059648, 2.515874, 5.541098], [0.0, 0.0, 0.0], [2.62, 2.62, 0.0], [0.0, 0.0, 3.694065], [2.62, 2.62, 3.694065], [2.671292, -0.241701, 1.847033], [-0.051292, 2.378299, 1.847033], [2.568708, 0.241701, 5.541098], [0.051292, 2.861701, 5.541098]]}}], "superlattice": {"thicknesses_A": {"LaAlO₃": 21.3, "YAlO₃": 24.0}, "atoms_held": [1, 3, 6, 8, 11, 14, 17, 20, 23, 26, 29, 31, 34, 36, 39, 42, 45, 48, 51, 53, 56, 59, 63, 66, 70, 73, 76, 79, 82, 85, 89, 92, 95, 98, 102, 105, 108, 111, 115, 118], "structure_before_relaxing_A": {"symbols": ["O", "O", "O", "O", "O", "O", "O", "O", "O", "O", "O", "O", "O", "O", "O", "O", "O", "O", "O", "O", "O", "O", "O", "O", "O", "O", "O", "O", "O", "O", "O", "O", "O", "Al", "Al", "Al", "Al", "Al", "Al", "Al", "Al", "Al", "Al", "Al", "La", "La", "La", "La", "La", "La", "La", "La", "La", "La", "La", "O", "O", "O", "O", "O", "O", "O", "O", "O", "O", "O", "O", "O", "O", "O", "O", "O", "O", "O", "O", "O", "O", "O", "O", "O", "O", "O", "O", "O", "O", "O", "O", "O", "O", "O", "O", "O", "O", "O", "Al", "Al", "Al", "Al", "Al", "Al", "Al", "Al", "Al", "Al", "Al", "Al", "Al", "Y", "Y", "Y", "Y", "Y", "Y", "Y", "Y", "Y", "Y", "Y", "Y", "Y"], "cell": [[5.24, 0.0, 0.0], [0.0, 5.24, 0.0], [0.0, -0.000566, 45.306441]], "positions": [[1.164134, 1.455308, 45.306078], [1.164134, 1.455669, 7.743279], [1.164134, 1.455463, 15.486921], [3.784134, 1.163919, 7.744005], [3.784134, 1.163713, 15.487647], [1.455866, 4.075308, 45.306078], [1.455866, 4.075669, 7.743279], [1.455866, 4.075463, 15.486921], [4.075866, 3.783919, 7.744005], [4.075866, 3.783713, 15.487647], [0.000496, 5.239949, 1.93591], [0.000496, 5.239743, 9.679552], [0.000496, 5.239537, 17.423194], [2.619504, 2.619949, 1.93591], [2.619504, 2.619743, 9.679552], [2.619504, 2.619537, 17.423194], [1.455866, 1.164022, 3.872184], [1.455866, 1.163816, 11.615826], [1.455866, 1.16361, 19.359468], [4.075866, 1.455772, 3.871458], [4.075866, 1.455566, 11.6151], [4.075866, 1.45536, 19.358742], [1.164134, 3.784022, 3.872184], [1.164134, 3.783816, 11.615826], [1.164134, 3.78361, 19.359468], [3.784134, 4.075772, 3.871458], [3.784134, 4.075566, 11.6151], [3.784134, 4.07536, 19.358742], [5.239504, 5.239846, 5.807731], [5.239504, 5.23964, 13.551373], [2.620496, 2.619846, 5.807731], [2.620496, 2.61964, 13.551373], [2.620496, 2.619434, 21.295015], [0.0, -0.0, 0.0], [0.0, 5.239794, 7.743642], [0.0, 5.239588, 15.487284], [2.62, 2.619794, 7.743642], [2.62, 2.619588, 15.487284], [0.0, 5.239897, 3.871821], [0.0, 5.239691, 11.615463], [0.0, 5.239485, 19.359105], [2.62, 2.619897, 3.871821], [2.62, 2.619691, 11.615463], [2.62, 2.619485, 19.359105], [2.620014, 5.239949, 1.93591], [2.620014, 5.239743, 9.679552], [2.620014, 5.239537, 17.423194], [5.239986, 2.619949, 1.93591], [5.239986, 2.619743, 9.679552], [5.239986, 2.619537, 17.423194], [2.619986, 5.239846, 5.807731], [2.619986, 5.23964, 13.551373], [1.4e-05, 2.619846, 5.807731], [1.4e-05, 2.61964, 13.551373], [1.4e-05, 2.619434, 21.295015], [1.095515, 1.525116, 22.81615], [1.095515, 1.525116, 30.204281], [1.095515, 1.525116, 37.592412], [3.715515, 1.09375, 23.467946], [3.715515, 1.09375, 30.856077], [3.715515, 1.09375, 38.244208], [3.715515, 1.094317, 0.325898], [1.524485, 4.145117, 22.81615], [1.524485, 4.145117, 30.204281], [1.524485, 4.145117, 37.592412], [4.144485, 3.71375, 23.467946], [4.144485, 3.71375, 30.856077], [4.144485, 3.71375, 38.244208], [4.144485, 3.714317, 0.325898], [0.439648, 0.10356, 24.989081], [0.439648, 0.10356, 32.377212], [0.439648, 0.10356, 39.765343], [2.180352, 2.72356, 24.989081], [2.180352, 2.72356, 32.377212], [2.180352, 2.72356, 39.765343], [1.095515, 1.525116, 27.162012], [1.095515, 1.525116, 34.550143], [1.095515, 1.525116, 41.938274], [3.715515, 1.09375, 26.510215], [3.715515, 1.09375, 33.898346], [3.715515, 1.09375, 41.286477], [1.524485, 4.145117, 27.162012], [1.524485, 4.145116, 34.550143], [1.524485, 4.145117, 41.938274], [4.144485, 3.71375, 26.510215], [4.144485, 3.71375, 33.898346], [4.144485, 3.71375, 41.286477], [4.800352, 5.135308, 21.295015], [4.800352, 5.135308, 28.683146], [4.800352, 5.135308, 36.071277], [4.800352, 5.135308, 43.459408], [3.059648, 2.515308, 28.683146], [3.059648, 2.515308, 36.071277], [3.059648, 2.515308, 43.459408], [0.0, 5.239434, 23.142048], [0.0, 5.239434, 30.530179], [0.0, 5.239434, 37.91831], [2.62, 2.619434, 23.142048], [2.62, 2.619434, 30.530179], [2.62, 2.619434, 37.91831], [2.62, 2.62, 0.0], [0.0, 5.239434, 26.836113], [0.0, 5.239434, 34.224244], [0.0, 5.239434, 41.612375], [2.62, 2.619434, 26.836113], [2.62, 2.619434, 34.224244], [2.62, 2.619433, 41.612375], [2.671292, 4.997733, 24.989081], [2.671292, 4.997733, 32.377212], [2.671292, 4.997733, 39.765343], [5.188708, 2.377732, 24.989081], [5.188708, 2.377732, 32.377212], [5.188708, 2.377732, 39.765343], [2.568708, 0.241135, 21.295015], [2.568708, 0.241135, 28.683146], [2.568708, 0.241135, 36.071277], [2.568708, 0.241135, 43.459408], [0.051292, 2.861134, 28.683146], [0.051292, 2.861134, 36.071277], [0.051292, 2.861134, 43.459408]]}, "structure_after_relaxing_A": {"symbols": ["O", "O", "O", "O", "O", "O", "O", "O", "O", "O", "O", "O", "O", "O", "O", "O", "O", "O", "O", "O", "O", "O", "O", "O", "O", "O", "O", "O", "O", "O", "O", "O", "O", "Al", "Al", "Al", "Al", "Al", "Al", "Al", "Al", "Al", "Al", "Al", "La", "La", "La", "La", "La", "La", "La", "La", "La", "La", "La", "O", "O", "O", "O", "O", "O", "O", "O", "O", "O", "O", "O", "O", "O", "O", "O", "O", "O", "O", "O", "O", "O", "O", "O", "O", "O", "O", "O", "O", "O", "O", "O", "O", "O", "O", "O", "O", "O", "O", "Al", "Al", "Al", "Al", "Al", "Al", "Al", "Al", "Al", "Al", "Al", "Al", "Al", "Y", "Y", "Y", "Y", "Y", "Y", "Y", "Y", "Y", "Y", "Y", "Y", "Y"], "cell": [[5.24, 0.0, 0.0], [0.0, 5.24, 0.0], [0.0, -0.000566, 45.306441]], "positions": [[1.132246, 1.512549, 45.059864], [1.164134, 1.455669, 7.743279], [1.165258, 1.456652, 15.457046], [3.784134, 1.163919, 7.744005], [3.796043, 1.182505, 15.523833], [1.488117, 4.13255, 45.059789], [1.455866, 4.075669, 7.743279], [1.45063, 4.075857, 15.446169], [4.075866, 3.783919, 7.744005], [4.061561, 3.800666, 15.515368], [0.170441, 5.260911, 1.920406], [0.000496, 5.239743, 9.679552], [0.089171, 5.223871, 17.426914], [2.449676, 2.640968, 1.920407], [2.619504, 2.619743, 9.679552], [2.52078, 2.629265, 17.428672], [1.433699, 1.184856, 3.950477], [1.455866, 1.163816, 11.615826], [1.471473, 1.142961, 19.49733], [4.037807, 1.415012, 3.803166], [4.075866, 1.455566, 11.6151], [4.089212, 1.470701, 19.204775], [1.186223, 3.804847, 3.950492], [1.164134, 3.783816, 11.615826], [1.180049, 3.806523, 19.466769], [3.822078, 4.035048, 3.803185], [3.784134, 4.075566, 11.6151], [3.750848, 4.105858, 19.297243], [5.193294, 5.242109, 5.809104], [5.239504, 5.23964, 13.551373], [2.666644, 2.622114, 5.809106], [2.620496, 2.61964, 13.551373], [2.834042, 2.504596, 21.265907], [-0.032007, 0.037041, -0.020864], [0.0, 5.239794, 7.743642], [0.010606, 5.243912, 15.486974], [2.62, 2.619794, 7.743642], [2.606541, 2.625949, 15.486815], [0.018386, 5.236657, 3.873015], [0.0, 5.239691, 11.615463], [-0.019776, 5.245896, 19.367871], [2.601578, 2.616684, 3.873031], [2.62, 2.619691, 11.615463], [2.636732, 2.625311, 19.368177], [2.629611, 5.22701, 1.954097], [2.620014, 5.239743, 9.679552], [2.620677, 5.250605, 17.431904], [5.230475, 2.606962, 1.954112], [5.239986, 2.619743, 9.679552], [5.236422, 2.634258, 17.398927], [2.622432, 5.233542, 5.808466], [2.619986, 5.23964, 13.551373], [-0.002527, 2.613537, 5.808491], [1.4e-05, 2.61964, 13.551373], [0.012579, 2.641797, 21.244567], [1.128075, 1.479705, 22.958879], [1.095515, 1.525116, 30.204281], [1.096163, 1.526708, 37.591076], [3.744159, 1.082886, 23.409096], [3.715515, 1.09375, 30.856077], [3.716341, 1.097704, 38.244452], [3.736997, 1.140029, 0.192663], [1.573806, 4.152785, 22.841667], [1.524485, 4.145117, 30.204281], [1.524002, 4.146685, 37.591046], [4.154191, 3.69666, 23.418099], [4.144485, 3.71375, 30.856077], [4.143918, 3.717692, 38.244461], [4.123328, 3.760033, 0.192571], [0.422425, 0.054865, 25.007551], [0.439648, 0.10356, 32.377212], [0.440695, 0.108725, 39.762123], [2.20655, 2.724039, 24.999897], [2.180352, 2.72356, 32.377212], [2.17974, 2.728773, 39.762153], [1.093353, 1.51995, 27.151805], [1.095515, 1.525116, 34.550143], [1.090771, 1.537311, 41.935297], [3.71544, 1.082704, 26.501621], [3.715515, 1.09375, 33.898346], [3.71019, 1.095201, 41.288907], [1.527514, 4.136941, 27.171486], [1.524485, 4.145116, 34.550143], [1.529872, 4.157332, 41.935354], [4.149141, 3.699539, 26.517984], [4.144485, 3.71375, 33.898346], [4.150432, 3.715197, 41.288981], [4.936827, 5.244349, 21.276135], [4.800073, 5.133111, 28.68418], [4.800352, 5.135308, 36.071277], [4.837941, 5.160736, 43.435108], [3.061028, 2.506929, 28.683996], [3.059648, 2.515308, 36.071277], [3.022634, 2.540668, 43.43512], [0.043671, 5.202547, 23.155273], [0.0, 5.239434, 30.530179], [0.000412, 5.242232, 37.916654], [2.606145, 2.584563, 23.155151], [2.62, 2.619434, 30.530179], [2.619796, 2.62224, 37.916679], [2.652369, 2.657029, -0.020839], [-0.002388, 5.223049, 26.840811], [0.0, 5.239434, 34.224244], [0.009108, 5.245959, 41.604624], [2.627306, 2.617463, 26.839935], [2.62, 2.619434, 34.224244], [2.61153, 2.62597, 41.604627], [2.671913, 4.998567, 24.964949], [2.671292, 4.997733, 32.377212], [2.673121, 5.002177, 39.76529], [5.202071, 2.357543, 24.998267], [5.188708, 2.377732, 32.377212], [5.187303, 2.382154, 39.76525], [2.648348, 0.075196, 21.22174], [2.568886, 0.23673, 28.682023], [2.568708, 0.241135, 36.071277], [2.582959, 0.241299, 43.468276], [0.053228, 2.856227, 28.682395], [0.051292, 2.861134, 36.071277], [0.037624, 2.861317, 43.468221]]}}, "run_times": ["r²SCAN relaxation of a strained layer in the DFT code, 4 runs (20 atoms): 19 to 76 s each on 16 vCPUs (AMD EPYC, Intel Xeon).", "r²SCAN bands and permittivity of a strained layer in the DFT code, 2 runs (20 atoms): 42 to 67 s each on 16 vCPUs (AMD EPYC, Intel Xeon).", "r²SCAN, HSE06, dielectric-dependent hybrid and spin–orbit levels of a strained layer in the DFT code, 2 runs (20 atoms): 49 to 109 s each on 16 vCPUs (AMD EPYC, Intel Xeon).", "r²SCAN relaxation of the superlattice (120 atoms): 109 s on 16 vCPUs (AMD EPYC)."]}